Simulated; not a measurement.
{"formula": "SrLaCrSnO6", "space_group": "Pc", "property": "magnetic ground state among collinear orders", "method": {"name": "r²SCAN+U (U = 1 eV on Cr)", "program": "dft", "known_error": "On oxides and halides with a U in our tests, it told rightly whether a magnet has a net moment or is an antiferromagnet in 158 of 184, missed measured ordered moments by 0.3 μB on average, and gave an order to 10 of 11 that really have none. Its competing phases and elements may have used one too. Put on one zero, their energies agreed within 0.13 meV per atom in nine of ten, but about one magnetic run in fifty ended in another state."}, "notes": ["The moments are spins alone, and a site's is that within a sphere whose radius is about 0.4 of its atom's shortest bond.", "The values with spin–orbit coupling rest on a further run, with no atom moved and the spins started along c. All the others leave it out.", "In our tests on oxides, the gap in r²SCAN with a U missed measured ones by 0.5 eV on average, and was about as often too wide as too narrow."], "caution": "Some of these results are doubtful; see the notes after them.", "values": {"magnetic_order": "ferromagnetic", "kind_of_order_is_decided_in_this_method": true, "net_moment_μB_per_formula_unit": 3.0, "magnetisation_T": 0.28, "site_moments_μB": {"Cr": 2.43}, "with_spin_orbit": {"sizes_of_spin_moments_μB": {"Cr": 2.43}, "net_spin_moment_μB_per_formula_unit": 3.0}, "without_it_on_the_same_k_points": {"sizes_of_spin_moments_μB": {"Cr": 2.43}, "net_spin_moment_μB_per_formula_unit": 3.0}, "list_of_orders": [{"order": "parallel spins", "energy_meV_per_magnetic_atom": 0}, {"order": "spins opposed in half of the Cr–Cr pairs at 5.62 Å", "energy_meV_per_magnetic_atom": 0.6}, {"order": "spins opposed in 1/3 of the Cr–Cr pairs at 5.62 Å", "energy_meV_per_magnetic_atom": 0.9}, {"order": "spins opposed in 2/3 of the Cr–Cr pairs at 5.62 Å", "energy_meV_per_magnetic_atom": 1.1}]}, "structure": {"cell": {"a": 5.622, "b": 5.633, "c": 9.716, "beta": 125.2}, "sites": [["Sr", "2a", 0, 0.2256, 0], ["La", "2a", 0.4856, 0.2831, 0.4989], ["Cr", "2a", 0.2449, 0.2493, 0.7498], ["Sn", "2a", 0.7446, 0.247, 0.2495], ["O", "2a", 0.0094, 0.4717, 0.7866], ["O", "2a", 0.0749, 0.0323, 0.2899], ["O", "2a", 0.4284, 0.4767, 0.2126], ["O", "2a", 0.4876, 0.0399, 0.7095], ["O", "2a", 0.5558, 0.2685, 0.9959], ["O", "2a", 0.9186, 0.2393, 0.5029]], "relaxed_in": "r²SCAN+U (U = 1 eV on Cr)", "starting_structure": "a guess, made by putting other elements into a known structure and scaling its cell"}, "ground_state": {"method": "r²SCAN+U", "program": "dft", "energy_above_hull_meV_per_atom": 30}, "notes_on_the_results": {"notes": ["By their coarse meshes of k-points, the list's energies can be several meV off.", "This is the lowest state found from 13 collinear starts. The list's distances and energies, per Cr, are from rougher runs with fewer k-points, on the structure relaxed from parallel spins. With the full k-points, and relaxed only where that promised a gain, the best other state of short period lies 0.7 meV per Cr higher. An order that turns over less often, as with two layers up and two down, lies closer to parallel spins, at +0.6 meV per Cr with the full k-points, but isn't counted as the best other state. The gap depends on the magnetic order: on the k-points of the final runs in r²SCAN+U, an order with opposed spins at +0.7 meV per Cr has a gap about 0.3 eV wider than the given order's. The list leaves out the state without moments, which lies at +3225."]}}